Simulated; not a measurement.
{"formula": "Ba2CoSbO6", "space_group": "I4/mmm", "property": "magnetic ordering temperature, exchange couplings and magnons", "method": {"name": "r²SCAN linear response, with a classical Monte Carlo", "program": "The DFT code and UppASD 6.0.2", "known_error": "On insulators it came within a fifth of the measured ordering temperature for 10 of 16 in our first test, but within a quarter for only 3 of 11 in a second, where it gave 0.5 to 5 times the measured one."}, "notes": ["These values belong to the calculated collinear order, which may well not be the real one, and another order would have others.", "The spins are turned slightly, with all the electrons free to relax, and the energy is mapped on E = −Σ J e·e over pairs of unit vectors, so a positive J favours parallel spins.", "The response is on a k-mesh of 108 points, with 212 empty bands and a smearing of 0.05 eV.", "The response leaves out the U with which the crystal was relaxed.", "The model leaves out anisotropy, which can hold a collinear order against a small gain.", "The Curie–Weiss temperature is much rougher than an ordering temperature, and can have the wrong sign where couplings compete.", "A coupling's neighbours are the number of such pairs that an atom of its first site has, on average.", "With the same couplings, quantum spins S would have mean-field and Curie–Weiss temperatures (S + 1)/S times as large as these classical ones.", "An element's sites are numbered as they come in the structure.", "The values leave out spin–orbit coupling.", "The remaining notes are on the crystal's structure and ground state.", "In our tests on oxides, the gap in r²SCAN with a U missed measured ones by 0.5 eV on average, and was about as often too wide as too narrow.", "r²SCAN+U can choose the wrong magnetic order, or give one to a crystal that really has none."], "caution": "Some of these results are doubtful; see the notes after them.", "values": {"neel_temperature_K": null, "mean_field_temperature_K": null, "curie_weiss_temperature_K": -287, "model_keeps_the_order": false, "magnon_bandwidth_meV": null, "mean_spins_with_what_they_induce_μB": {"Co": 3.9}, "chief_couplings": [{"pair": "Co–Co", "distance_Å": 5.7, "neighbours": 8, "spins": "opposed", "J_meV": -6.52}, {"pair": "Co–Co", "distance_Å": 5.83, "neighbours": 4, "spins": "parallel", "J_meV": -6.67}, {"pair": "Co–Co", "distance_Å": 7.86, "neighbours": 2, "spins": "parallel", "J_meV": 1.02}, {"pair": "Co–Co", "distance_Å": 8.25, "neighbours": 4, "spins": "parallel", "J_meV": 0.51}]}, "structure": {"cell": {"a": 5.831, "c": 7.86}, "sites": [["Ba", "4d", 0, 0.5, 0.25], ["Co", "2a", 0, 0, 0], ["Sb", "2b", 0, 0, 0.5], ["O", "4e", 0, 0, 0.2395], ["O", "8h", 0.2599, 0.2599, 0]], "relaxed_in": "r²SCAN+U (U = 2.3 eV on Co)", "starting_structure": "a calculated one from the Alexandria database"}, "ground_state": {"method": "r²SCAN+U", "program": "dft", "energy_above_hull_meV_per_atom": 10, "magnetic_order": "antiferromagnetic", "kind_of_order_is_decided_in_this_method": false}, "notes_on_the_results": {"notes": ["In this calculation it is an insulator. The moment on O1 (0.19 μB) counts as induced, and not as a spin.", "All of one atom's couplings add up to: Co +29.3 meV. In such a sum each counts as positive where it favours this order. The model fades them out between 7 and 14 Å, and each sum is of the faded ones, though the chief couplings are given whole. In the model, parallel spins lie 52 meV per spin above this order, with the structure held.", "Cooled in UppASD, the model ends in another collinear order, 0.62 meV per spin below this order. That gain is 4.1% of the cooled state's energy. In that state the Co–Co pairs at 5.70 Å that are opposed in this order have a mean cosine of 0.00, and the Co–Co pairs at 5.83 Å that are parallel in this order have a mean cosine of −1.00.", "In a classical Monte Carlo (UppASD) the cooled state orders at 55 K, against 118 K in mean field. Since that state isn't the collinear order that was calculated, neither of its temperatures is given as a value. Couplings from small turns may not hold so far from the calculated order, so they suggest only that turning some spins would lower it.", "In our tests this response put near neighbours' couplings up to about 4 meV too far in favour of the order that it started from. With couplings as weak as these, that can decide whether the order is stable, and raise its temperature and its magnons' energies and speeds.", "The remaining notes are on the crystal's structure and ground state.", "The crystal lies 10 meV per atom above another structure of this formula, one built by analogy with a form of Ba₂CoIrO₆, in space group C2/m."]}, "run_times": {"this_property": ["r²SCAN single point (20 atoms, 64 k-points, spin-polarised, light settings): 38 s on 4 vCPUs (AMD EPYC).", "r²SCAN single point with exchange couplings (20 atoms, 108 k-points, spin-polarised): 2.6 min on 16 vCPUs (AMD EPYC).", "UppASD, classical Heisenberg Monte Carlo temperature scan with the model's ground state (2 spins and 78 couplings per cell, supercells of some thousands of spins): 42 s on 16 vCPUs (AMD EPYC).", "Together these used 56 vCPU-minutes."]}}